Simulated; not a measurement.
{"formula": "MnTiTeO6", "space_group": "P-31c", "property": "Bader charges", "method": {"name": "r²SCAN+U (U = 1.7 eV on Mn and 1.4 eV on Ti), with Bader's analysis of the density", "program": "our DFT code", "known_error": "In our tests on over 100 crystals, our DFT code's and VASP's mean charges of an element differed by 0.01 e in the median, and by about 0.3 e at most, in perchlorates, where our DFT code's match a calculation with all the electrons."}, "notes": ["A Bader charge is not an oxidation state: in a salt it's usually smaller, and in an alloy it also counts how the atoms share the space.", "Our own script averages the atoms' charges, and gives any maximum of the density on a bond between two like atoms of a non-metal or metalloid to those atoms.", "The values leave out spin–orbit coupling.", "The remaining notes are on the crystal's structure and ground state.", "In our tests on oxides of divalent Mn or Ni, the gap in r²SCAN with a U was mostly too narrow, by up to 1.8 eV.", "r²SCAN+U can choose the wrong magnetic order, or give one to a crystal that really has none."], "structure": {"cell": {"a": 5.12, "c": 9.267}, "sites": [["Mn", "2b", 0, 0, 0], ["Ti", "2c", "1/3", "2/3", 0.25], ["Te", "2d", "2/3", "1/3", 0.25], ["O", "12i", 0.0064, 0.3643, 0.6366]], "relaxed_in": "r²SCAN+U (U = 1.7 eV on Mn and 1.4 eV on Ti)", "starting_structure": "a calculated one from the Alexandria database"}, "values": {"mean_charges_e": {"Mn": 1.64, "Ti": 2.39, "Te": 3.44, "O": -1.24}, "mean_basin_volumes_Å3": {"Mn": 10.5, "Ti": 6.8, "Te": 8.4, "O": 13.2}}, "ground_state": {"method": "r²SCAN+U", "program": "our DFT code", "energy_above_hull_meV_per_atom": 30, "magnetic_order": "antiferromagnetic"}, "run_times": {"this_property": ["Our DFT code, r²SCAN+U single point with Bader charges (18 atoms, 256 k-points, spin-polarised): 26 s on 16 vCPUs (AMD EPYC)."]}}